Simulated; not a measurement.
{"formula": "CsPHSe3", "space_group": "C2/m", "property": "spin–orbit splittings at the band edges", "method": {"name": "r²SCAN with spin–orbit coupling", "program": "dft", "known_error": "In our tests on 11 semiconductors with no atom heavier than tellurium, r²SCAN's split-off energies were typically 5% under the measured ones (in Carrier and Wei, arXiv:cond-mat/0403409), while its gaps are usually too narrow, and its spin splittings have had only one test against measurement (Sakano et al., arXiv:1205.3005)."}, "notes": ["The bands, and so the gap, were made self-consistent with spin–orbit coupling, with no atom moved.", "The crystal has an inversion, which with time reversal keeps every level twofold, so no band's spins are split.", "The remaining notes are on the crystal's structure and ground state.", "The gap in r²SCAN+rVV10 is typically 20 to 30% too narrow, by our tests."], "values": {"r²SCAN_gap_without_the_coupling_eV": 1.54, "r²SCAN_gap_with_the_coupling_eV": 1.54, "valence_top_at": "Γ", "conduction_bottom_at": "Γ", "valence_spin_splitting_meV": 0, "valence_spin_splitting_coefficient_α_eV_Å": 0, "conduction_spin_splitting_meV": 0, "conduction_spin_splitting_coefficient_α_eV_Å": 0}, "structure": {"cell": {"a": 13.003, "b": 7.499, "c": 6.767, "beta": 98.21}, "sites": [["Cs", "4i", 0.1867, 0, 0.7156], ["P", "4i", 0.4811, 0, 0.331], ["H", "4g", 0, 0.2643, 0], ["Se", "4i", 0.3162, 0, 0.2463], ["Se", "8j", 0.0613, 0.2558, 0.2502]], "relaxed_in": "r²SCAN+rVV10", "starting_structure": "a calculated one from the Alexandria database"}, "ground_state": {"method": "r²SCAN+rVV10", "program": "dft", "energy_above_hull_meV_per_atom": 0, "magnetic_order": "none"}, "notes_on_the_results": {"notes": ["Without the coupling, neither edge is a threefold level that lies clear of the other bands, so no split-off energy is given."]}, "run_times": {"this_property": ["r²SCAN single point, 2 runs (12 atoms): 10 s (30 k-points) and 36 s (120 k-points) on 4 vCPUs (Intel Xeon).", "r²SCAN single point with band energies (12 atoms, 30 k-points, bands at 74 k-points): 12 s on 16 vCPUs (Intel Xeon).", "r²SCAN single point with band energies (12 atoms, 30 k-points, bands at 24 k-points): 18 s on 4 vCPUs (Intel Xeon).", "r²SCAN+SOC single point with band energies (12 atoms, 30 k-points, with a search for the band edges over many further k-points): 15 s on 16 vCPUs (AMD EPYC).", "Together these used 11 vCPU-minutes."]}}